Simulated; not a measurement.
{"series": "A molecule breaks one of a surface atom's bonds (the etchant: HF; the proton's relay: none; the surface: Si(100)-(2×1), with one F on each dimer atom; the site: 1; the atom's end groups: F; the atom's bonds to the solid: 3; the kind of bond: one to the solid)", "what_changes": "the atom's replaced neighbours, and where an atom has unlike bonds the one that breaks", "about": "These values are gathered from the members' own records, and the series may have further members that aren't given here. A pair of members is compared in the methods that have both. The methods disagree on it if two put it in opposite orders, each by more than any stated margin, and it's otherwise too close to tell if one is within that margin. Signs are counted likewise. A percentage is null where the mean size is within the margin. Agreement between methods doesn't show that they're right.", "quantities": [{"quantity": "the barrier from the lowest earlier minimum on the surface to the saddle, in eV", "methods_and_checks": ["Plane-wave PAW DFT on slabs in VASP 6.6.1, with no zero-point terms. A learned potential proposed the structures, r²SCAN+rVV10 converged them, and any other method is a single point on those. Where 17 saddles from the same search were set against experiments, mostly for small molecules on silicon and metals, r²SCAN+rVV10's energy from the gas was off by 0.38 eV on average (70% of their mean size), and too low in 16. Against seven measured activation energies of eliminations from silanes, halodisilanes and germanes in the gas, r²SCAN+rVV10 with zero-point terms was off by 0.18 eV on average (8%), and missed our mark on the changes between like reactions (0.28 eV off, or about 100% of their mean size). On those molecules ωB97M-V (7%) and CCSD(T) (5%) met our marks. The highest step of one atom's removal didn't predict the measured activation energies of eight whole etches of Si and SiO₂, and missed our mark. Three of those, all by halogens or their atoms, had a stage for which no path to a stable product was found, and the other five were off by 0.8 eV on average (about 80%). These checks, and any counts of repeated searches, are from calculations in our DFT code, another code. The quickest 26 of 28 steps that were searched afresh in both codes had the same sort of outcome, though in one a search found only a part of the path. Their r²SCAN+rVV10 barriers and other energies differed by a mean 0.018 eV (under 2%), and by at most 0.05 eV but for two reaction energies (0.13 and 0.28 eV), whose searches probably found different products. The other 2 weren't compared. RPBE has no dispersion term, so can put a state that dispersion binds, as it does a large adsorbed molecule, far too high. The methods' agreement is therefore also counted without it. A value “on a cluster” is a hybrid's on the slab, corrected to the named method on a cluster that is cut from it, and so isn't independent of that hybrid's."], "members": [{"member": "1 Ge, bond to *Ge (a back bond)", "r²SCAN+rVV10": 1.44, "HSE06-D3(BJ)": 1.57, "rev-vdW-DF2": 1.37, "RPBE": 1.46, "ωB97M-V on a cluster": 1.59}, {"member": "1 Ge, bond to *Si (a back bond)", "r²SCAN+rVV10": 1.55, "HSE06-D3(BJ)": 1.66, "rev-vdW-DF2": 1.48, "RPBE": 1.53, "ωB97M-V on a cluster": 1.71}, {"member": "2 Ge, bond to *Ge (a back bond)", "r²SCAN+rVV10": 1.43, "HSE06-D3(BJ)": 1.57, "rev-vdW-DF2": 1.37, "RPBE": 1.44, "ωB97M-V on a cluster": 1.6}, {"member": "3 Ge, bond to *Ge (a back bond)", "r²SCAN+rVV10": 1.53, "HSE06-D3(BJ)": 1.62, "rev-vdW-DF2": 1.43, "RPBE": 1.47}], "agreement": {"margin": 0.03, "all methods but RPBE and ωB97M-V on a cluster": {"on_each_member's_sign": {"agree": 4, "disagree": 0}, "on_each_pair's_order": {"agree": 4, "disagree": 0, "too_close_to_tell": 2}}, "all methods": {"on_each_member's_sign": {"agree": 4, "disagree": 0}, "on_each_pair's_order": {"agree": 2, "disagree": 0, "too_close_to_tell": 4}}, "HSE06-D3(BJ) against r²SCAN+rVV10": {"on_each_member's_sign": {"agree": 4, "disagree": 0}, "on_each_pair's_order": {"agree": 4, "disagree": 0, "too_close_to_tell": 2}, "mean_difference": 0.118, "mean_absolute_difference_as_percent_of_the_mean_size": 7.9, "mean_absolute_difference_in_changes_between_members_as_percent_of_their_mean_size": 37.8}, "rev-vdW-DF2 against r²SCAN+rVV10": {"on_each_member's_sign": {"agree": 4, "disagree": 0}, "on_each_pair's_order": {"agree": 4, "disagree": 0, "too_close_to_tell": 2}, "mean_difference": -0.075, "mean_absolute_difference_as_percent_of_the_mean_size": 5.0, "mean_absolute_difference_in_changes_between_members_as_percent_of_their_mean_size": 26.7}, "RPBE against r²SCAN+rVV10": {"on_each_member's_sign": {"agree": 4, "disagree": 0}, "on_each_pair's_order": {"agree": 2, "disagree": 0, "too_close_to_tell": 4}, "mean_difference": -0.0125, "mean_absolute_difference_as_percent_of_the_mean_size": 1.8, "mean_absolute_difference_in_changes_between_members_as_percent_of_their_mean_size": 60.0}, "ωB97M-V on a cluster against r²SCAN+rVV10": {"on_each_member's_sign": {"agree": 3, "disagree": 0}, "on_each_pair's_order": {"agree": 2, "disagree": 0, "too_close_to_tell": 1}, "mean_difference": 0.16, "mean_absolute_difference_as_percent_of_the_mean_size": 10.9, "mean_absolute_difference_in_changes_between_members_as_percent_of_their_mean_size": 16.7}}}, {"quantity": "the largest rise on the whole way from the reactants to the products, any desorption included, in eV", "methods_and_checks": ["Plane-wave PAW DFT on slabs in VASP 6.6.1, with no zero-point terms. A learned potential proposed the structures, r²SCAN+rVV10 converged them, and any other method is a single point on those. Where 17 saddles from the same search were set against experiments, mostly for small molecules on silicon and metals, r²SCAN+rVV10's energy from the gas was off by 0.38 eV on average (70% of their mean size), and too low in 16. Against seven measured activation energies of eliminations from silanes, halodisilanes and germanes in the gas, r²SCAN+rVV10 with zero-point terms was off by 0.18 eV on average (8%), and missed our mark on the changes between like reactions (0.28 eV off, or about 100% of their mean size). On those molecules ωB97M-V (7%) and CCSD(T) (5%) met our marks. The highest step of one atom's removal didn't predict the measured activation energies of eight whole etches of Si and SiO₂, and missed our mark. Three of those, all by halogens or their atoms, had a stage for which no path to a stable product was found, and the other five were off by 0.8 eV on average (about 80%). These checks, and any counts of repeated searches, are from calculations in our DFT code, another code. The quickest 26 of 28 steps that were searched afresh in both codes had the same sort of outcome, though in one a search found only a part of the path. Their r²SCAN+rVV10 barriers and other energies differed by a mean 0.018 eV (under 2%), and by at most 0.05 eV but for two reaction energies (0.13 and 0.28 eV), whose searches probably found different products. The other 2 weren't compared. RPBE has no dispersion term, so can put a state that dispersion binds, as it does a large adsorbed molecule, far too high. The methods' agreement is therefore also counted without it. A value “on a cluster” is a hybrid's on the slab, corrected to the named method on a cluster that is cut from it, and so isn't independent of that hybrid's."], "members": [{"member": "1 Ge, bond to *Ge (a back bond)", "r²SCAN+rVV10": 1.44, "HSE06-D3(BJ)": 1.57, "rev-vdW-DF2": 1.37, "RPBE": 1.46, "ωB97M-V on a cluster": 1.59}, {"member": "1 Ge, bond to *Si (a back bond)", "r²SCAN+rVV10": 1.55, "HSE06-D3(BJ)": 1.66, "rev-vdW-DF2": 1.48, "RPBE": 1.53, "ωB97M-V on a cluster": 1.71}, {"member": "2 Ge, bond to *Ge (a back bond)", "r²SCAN+rVV10": 1.43, "HSE06-D3(BJ)": 1.57, "rev-vdW-DF2": 1.37, "RPBE": 1.44, "ωB97M-V on a cluster": 1.6}, {"member": "3 Ge, bond to *Ge (a back bond)", "r²SCAN+rVV10": 1.53, "HSE06-D3(BJ)": 1.62, "rev-vdW-DF2": 1.43, "RPBE": 1.47}], "agreement": {"margin": 0.03, "all methods but RPBE and ωB97M-V on a cluster": {"on_each_member's_sign": {"agree": 4, "disagree": 0}, "on_each_pair's_order": {"agree": 4, "disagree": 0, "too_close_to_tell": 2}}, "all methods": {"on_each_member's_sign": {"agree": 4, "disagree": 0}, "on_each_pair's_order": {"agree": 2, "disagree": 0, "too_close_to_tell": 4}}, "HSE06-D3(BJ) against r²SCAN+rVV10": {"on_each_member's_sign": {"agree": 4, "disagree": 0}, "on_each_pair's_order": {"agree": 4, "disagree": 0, "too_close_to_tell": 2}, "mean_difference": 0.118, "mean_absolute_difference_as_percent_of_the_mean_size": 7.9, "mean_absolute_difference_in_changes_between_members_as_percent_of_their_mean_size": 37.8}, "rev-vdW-DF2 against r²SCAN+rVV10": {"on_each_member's_sign": {"agree": 4, "disagree": 0}, "on_each_pair's_order": {"agree": 4, "disagree": 0, "too_close_to_tell": 2}, "mean_difference": -0.075, "mean_absolute_difference_as_percent_of_the_mean_size": 5.0, "mean_absolute_difference_in_changes_between_members_as_percent_of_their_mean_size": 26.7}, "RPBE against r²SCAN+rVV10": {"on_each_member's_sign": {"agree": 4, "disagree": 0}, "on_each_pair's_order": {"agree": 2, "disagree": 0, "too_close_to_tell": 4}, "mean_difference": -0.0125, "mean_absolute_difference_as_percent_of_the_mean_size": 1.8, "mean_absolute_difference_in_changes_between_members_as_percent_of_their_mean_size": 60.0}, "ωB97M-V on a cluster against r²SCAN+rVV10": {"on_each_member's_sign": {"agree": 3, "disagree": 0}, "on_each_pair's_order": {"agree": 2, "disagree": 0, "too_close_to_tell": 1}, "mean_difference": 0.16, "mean_absolute_difference_as_percent_of_the_mean_size": 10.9, "mean_absolute_difference_in_changes_between_members_as_percent_of_their_mean_size": 16.7}}}, {"quantity": "the saddle's energy from the gas, in eV", "methods_and_checks": ["Plane-wave PAW DFT on slabs in VASP 6.6.1, with no zero-point terms. A learned potential proposed the structures, r²SCAN+rVV10 converged them, and any other method is a single point on those. Where 17 saddles from the same search were set against experiments, mostly for small molecules on silicon and metals, r²SCAN+rVV10's energy from the gas was off by 0.38 eV on average (70% of their mean size), and too low in 16. Against seven measured activation energies of eliminations from silanes, halodisilanes and germanes in the gas, r²SCAN+rVV10 with zero-point terms was off by 0.18 eV on average (8%), and missed our mark on the changes between like reactions (0.28 eV off, or about 100% of their mean size). On those molecules ωB97M-V (7%) and CCSD(T) (5%) met our marks. The highest step of one atom's removal didn't predict the measured activation energies of eight whole etches of Si and SiO₂, and missed our mark. Three of those, all by halogens or their atoms, had a stage for which no path to a stable product was found, and the other five were off by 0.8 eV on average (about 80%). These checks, and any counts of repeated searches, are from calculations in our DFT code, another code. The quickest 26 of 28 steps that were searched afresh in both codes had the same sort of outcome, though in one a search found only a part of the path. Their r²SCAN+rVV10 barriers and other energies differed by a mean 0.018 eV (under 2%), and by at most 0.05 eV but for two reaction energies (0.13 and 0.28 eV), whose searches probably found different products. The other 2 weren't compared. RPBE has no dispersion term, so can put a state that dispersion binds, as it does a large adsorbed molecule, far too high. The methods' agreement is therefore also counted without it. A value “on a cluster” is a hybrid's on the slab, corrected to the named method on a cluster that is cut from it, and so isn't independent of that hybrid's."], "members": [{"member": "1 Ge, bond to *Ge (a back bond)", "r²SCAN+rVV10": 1.03, "HSE06-D3(BJ)": 1.26, "rev-vdW-DF2": 1.04, "RPBE": 1.46, "ωB97M-V on a cluster": 1.26}, {"member": "1 Ge, bond to *Si (a back bond)", "r²SCAN+rVV10": 1.12, "HSE06-D3(BJ)": 1.34, "rev-vdW-DF2": 1.12, "RPBE": 1.53, "ωB97M-V on a cluster": 1.35}, {"member": "2 Ge, bond to *Ge (a back bond)", "r²SCAN+rVV10": 1.02, "HSE06-D3(BJ)": 1.26, "rev-vdW-DF2": 1.03, "RPBE": 1.44, "ωB97M-V on a cluster": 1.26}, {"member": "3 Ge, bond to *Ge (a back bond)", "r²SCAN+rVV10": 1.03, "HSE06-D3(BJ)": 1.27, "rev-vdW-DF2": 1.03, "RPBE": 1.44, "ωB97M-V on a cluster": 1.28}], "agreement": {"margin": 0.03, "all methods but RPBE and ωB97M-V on a cluster": {"on_each_member's_sign": {"agree": 4, "disagree": 0}, "on_each_pair's_order": {"agree": 3, "disagree": 0, "too_close_to_tell": 3}}, "all methods": {"on_each_member's_sign": {"agree": 4, "disagree": 0}, "on_each_pair's_order": {"agree": 3, "disagree": 0, "too_close_to_tell": 3}}, "HSE06-D3(BJ) against r²SCAN+rVV10": {"on_each_member's_sign": {"agree": 4, "disagree": 0}, "on_each_pair's_order": {"agree": 3, "disagree": 0, "too_close_to_tell": 3}, "mean_difference": 0.232, "mean_absolute_difference_as_percent_of_the_mean_size": 22.1, "mean_absolute_difference_in_changes_between_members_as_percent_of_their_mean_size": 23.3}, "rev-vdW-DF2 against r²SCAN+rVV10": {"on_each_member's_sign": {"agree": 4, "disagree": 0}, "on_each_pair's_order": {"agree": 3, "disagree": 0, "too_close_to_tell": 3}, "mean_difference": 0.005, "mean_absolute_difference_as_percent_of_the_mean_size": 0.5, "mean_absolute_difference_in_changes_between_members_as_percent_of_their_mean_size": 13.3}, "RPBE against r²SCAN+rVV10": {"on_each_member's_sign": {"agree": 4, "disagree": 0}, "on_each_pair's_order": {"agree": 3, "disagree": 0, "too_close_to_tell": 3}, "mean_difference": 0.417, "mean_absolute_difference_as_percent_of_the_mean_size": 39.8, "mean_absolute_difference_in_changes_between_members_as_percent_of_their_mean_size": 23.3}, "ωB97M-V on a cluster against r²SCAN+rVV10": {"on_each_member's_sign": {"agree": 4, "disagree": 0}, "on_each_pair's_order": {"agree": 3, "disagree": 0, "too_close_to_tell": 3}, "mean_difference": 0.237, "mean_absolute_difference_as_percent_of_the_mean_size": 22.6, "mean_absolute_difference_in_changes_between_members_as_percent_of_their_mean_size": 23.3}}}, {"quantity": "the adsorption energy, in eV", "methods_and_checks": ["Plane-wave PAW DFT on slabs in VASP 6.6.1, with no zero-point terms. A learned potential proposed the structures, r²SCAN+rVV10 converged them, and any other method is a single point on those. Where 17 saddles from the same search were set against experiments, mostly for small molecules on silicon and metals, r²SCAN+rVV10's energy from the gas was off by 0.38 eV on average (70% of their mean size), and too low in 16. Against seven measured activation energies of eliminations from silanes, halodisilanes and germanes in the gas, r²SCAN+rVV10 with zero-point terms was off by 0.18 eV on average (8%), and missed our mark on the changes between like reactions (0.28 eV off, or about 100% of their mean size). On those molecules ωB97M-V (7%) and CCSD(T) (5%) met our marks. The highest step of one atom's removal didn't predict the measured activation energies of eight whole etches of Si and SiO₂, and missed our mark. Three of those, all by halogens or their atoms, had a stage for which no path to a stable product was found, and the other five were off by 0.8 eV on average (about 80%). These checks, and any counts of repeated searches, are from calculations in our DFT code, another code. The quickest 26 of 28 steps that were searched afresh in both codes had the same sort of outcome, though in one a search found only a part of the path. Their r²SCAN+rVV10 barriers and other energies differed by a mean 0.018 eV (under 2%), and by at most 0.05 eV but for two reaction energies (0.13 and 0.28 eV), whose searches probably found different products. The other 2 weren't compared. RPBE has no dispersion term, so can put a state that dispersion binds, as it does a large adsorbed molecule, far too high. The methods' agreement is therefore also counted without it. A value “on a cluster” is a hybrid's on the slab, corrected to the named method on a cluster that is cut from it, and so isn't independent of that hybrid's."], "members": [{"member": "1 Ge, bond to *Ge (a back bond)", "r²SCAN+rVV10": -0.41, "HSE06-D3(BJ)": -0.3, "rev-vdW-DF2": -0.34, "RPBE": 0.0, "ωB97M-V on a cluster": -0.33}, {"member": "1 Ge, bond to *Si (a back bond)", "r²SCAN+rVV10": -0.43, "HSE06-D3(BJ)": -0.32, "rev-vdW-DF2": -0.36, "RPBE": -0.01, "ωB97M-V on a cluster": -0.36}, {"member": "2 Ge, bond to *Ge (a back bond)", "r²SCAN+rVV10": -0.41, "HSE06-D3(BJ)": -0.31, "rev-vdW-DF2": -0.33, "RPBE": 0.0, "ωB97M-V on a cluster": -0.34}, {"member": "3 Ge, bond to *Ge (a back bond)", "r²SCAN+rVV10": -0.5, "HSE06-D3(BJ)": -0.35, "rev-vdW-DF2": -0.39, "RPBE": -0.04}], "agreement": {"margin": 0.03, "all methods but RPBE and ωB97M-V on a cluster": {"on_each_member's_sign": {"agree": 4, "disagree": 0}, "on_each_pair's_order": {"agree": 2, "disagree": 0, "too_close_to_tell": 4}}, "all methods": {"on_each_member's_sign": {"agree": 1, "disagree": 0, "too_close_to_tell": 3}, "on_each_pair's_order": {"agree": 2, "disagree": 0, "too_close_to_tell": 4}}, "HSE06-D3(BJ) against r²SCAN+rVV10": {"on_each_member's_sign": {"agree": 4, "disagree": 0}, "on_each_pair's_order": {"agree": 2, "disagree": 0, "too_close_to_tell": 4}, "mean_difference": 0.117, "mean_absolute_difference_as_percent_of_the_mean_size": 26.9, "mean_absolute_difference_in_changes_between_members_as_percent_of_their_mean_size": 51.7}, "rev-vdW-DF2 against r²SCAN+rVV10": {"on_each_member's_sign": {"agree": 4, "disagree": 0}, "on_each_pair's_order": {"agree": 2, "disagree": 0, "too_close_to_tell": 4}, "mean_difference": 0.0825, "mean_absolute_difference_as_percent_of_the_mean_size": 18.9, "mean_absolute_difference_in_changes_between_members_as_percent_of_their_mean_size": 44.8}, "RPBE against r²SCAN+rVV10": {"on_each_member's_sign": {"agree": 1, "disagree": 0, "too_close_to_tell": 3}, "on_each_pair's_order": {"agree": 2, "disagree": 0, "too_close_to_tell": 4}, "mean_difference": 0.425, "mean_absolute_difference_as_percent_of_the_mean_size": 97.1, "mean_absolute_difference_in_changes_between_members_as_percent_of_their_mean_size": 55.2}, "ωB97M-V on a cluster against r²SCAN+rVV10": {"on_each_member's_sign": {"agree": 3, "disagree": 0}, "on_each_pair's_order": {"agree": 0, "disagree": 0, "too_close_to_tell": 3}, "mean_difference": 0.0733, "mean_absolute_difference_as_percent_of_the_mean_size": 17.6, "mean_absolute_difference_in_changes_between_members_as_percent_of_their_mean_size": null}}}, {"quantity": "the reaction energy, in eV", "methods_and_checks": ["Plane-wave PAW DFT on slabs in VASP 6.6.1, with no zero-point terms. A learned potential proposed the structures, r²SCAN+rVV10 converged them, and any other method is a single point on those. Where 17 saddles from the same search were set against experiments, mostly for small molecules on silicon and metals, r²SCAN+rVV10's energy from the gas was off by 0.38 eV on average (70% of their mean size), and too low in 16. Against seven measured activation energies of eliminations from silanes, halodisilanes and germanes in the gas, r²SCAN+rVV10 with zero-point terms was off by 0.18 eV on average (8%), and missed our mark on the changes between like reactions (0.28 eV off, or about 100% of their mean size). On those molecules ωB97M-V (7%) and CCSD(T) (5%) met our marks. The highest step of one atom's removal didn't predict the measured activation energies of eight whole etches of Si and SiO₂, and missed our mark. Three of those, all by halogens or their atoms, had a stage for which no path to a stable product was found, and the other five were off by 0.8 eV on average (about 80%). These checks, and any counts of repeated searches, are from calculations in our DFT code, another code. The quickest 26 of 28 steps that were searched afresh in both codes had the same sort of outcome, though in one a search found only a part of the path. Their r²SCAN+rVV10 barriers and other energies differed by a mean 0.018 eV (under 2%), and by at most 0.05 eV but for two reaction energies (0.13 and 0.28 eV), whose searches probably found different products. The other 2 weren't compared. RPBE has no dispersion term, so can put a state that dispersion binds, as it does a large adsorbed molecule, far too high. The methods' agreement is therefore also counted without it. A value “on a cluster” is a hybrid's on the slab, corrected to the named method on a cluster that is cut from it, and so isn't independent of that hybrid's."], "members": [{"member": "1 Ge, bond to *Ge (a back bond)", "r²SCAN+rVV10": -0.66, "HSE06-D3(BJ)": -0.41, "rev-vdW-DF2": -0.51, "RPBE": -0.1, "ωB97M-V on a cluster": -0.57}, {"member": "1 Ge, bond to *Si (a back bond)", "r²SCAN+rVV10": -0.85, "HSE06-D3(BJ)": -0.59, "rev-vdW-DF2": -0.7, "RPBE": -0.31, "ωB97M-V on a cluster": -0.8}, {"member": "2 Ge, bond to *Ge (a back bond)", "r²SCAN+rVV10": -0.7, "HSE06-D3(BJ)": -0.45, "rev-vdW-DF2": -0.55, "RPBE": -0.15, "ωB97M-V on a cluster": -0.61}, {"member": "3 Ge, bond to *Ge (a back bond)", "r²SCAN+rVV10": -0.72, "HSE06-D3(BJ)": -0.47, "rev-vdW-DF2": -0.57, "RPBE": -0.19, "ωB97M-V on a cluster": -0.64}], "agreement": {"margin": 0.03, "all methods but RPBE and ωB97M-V on a cluster": {"on_each_member's_sign": {"agree": 4, "disagree": 0}, "on_each_pair's_order": {"agree": 5, "disagree": 0, "too_close_to_tell": 1}}, "all methods": {"on_each_member's_sign": {"agree": 4, "disagree": 0}, "on_each_pair's_order": {"agree": 5, "disagree": 0, "too_close_to_tell": 1}}, "HSE06-D3(BJ) against r²SCAN+rVV10": {"on_each_member's_sign": {"agree": 4, "disagree": 0}, "on_each_pair's_order": {"agree": 5, "disagree": 0, "too_close_to_tell": 1}, "mean_difference": 0.253, "mean_absolute_difference_as_percent_of_the_mean_size": 34.5, "mean_absolute_difference_in_changes_between_members_as_percent_of_their_mean_size": 5.1}, "rev-vdW-DF2 against r²SCAN+rVV10": {"on_each_member's_sign": {"agree": 4, "disagree": 0}, "on_each_pair's_order": {"agree": 5, "disagree": 0, "too_close_to_tell": 1}, "mean_difference": 0.15, "mean_absolute_difference_as_percent_of_the_mean_size": 20.5, "mean_absolute_difference_in_changes_between_members_as_percent_of_their_mean_size": 0.0}, "RPBE against r²SCAN+rVV10": {"on_each_member's_sign": {"agree": 4, "disagree": 0}, "on_each_pair's_order": {"agree": 5, "disagree": 0, "too_close_to_tell": 1}, "mean_difference": 0.545, "mean_absolute_difference_as_percent_of_the_mean_size": 74.4, "mean_absolute_difference_in_changes_between_members_as_percent_of_their_mean_size": 16.9}, "ωB97M-V on a cluster against r²SCAN+rVV10": {"on_each_member's_sign": {"agree": 4, "disagree": 0}, "on_each_pair's_order": {"agree": 5, "disagree": 0, "too_close_to_tell": 1}, "mean_difference": 0.0775, "mean_absolute_difference_as_percent_of_the_mean_size": 10.6, "mean_absolute_difference_in_changes_between_members_as_percent_of_their_mean_size": 22.0}}}]}